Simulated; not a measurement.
{"formula": "BaGeO3", "space_group": "P2_12_12_1", "property": "thermal expansion", "method": {"name": "the quasi-harmonic approximation to first order (Grüneisen's relation), by finite displacements in r²SCAN", "program": "The DFT code for the forces and stresses, with our own scripts for the phonons and their sums", "known_error": "In our test of r²SCAN on 31 insulators without moments, mostly simple and all bonded in three dimensions, the mean coefficient near 300 K was typically 9% from the measured one, and nine in ten were within 20%, while the seven whose axes were compared, all uniaxial, were typically 1 × 10⁻⁶/K off along an axis and 4 at worst, which a crystal that expands more may exceed."}, "notes": ["The phonons are frozen waves at 2 special wavevectors, in supercells of up to 40 atoms, with the crystal pulled and pushed by up to 0.8%.", "The modes and the stiffness are kept as at 0 K, so above 300 K a real crystal's coefficient usually rises further than these do.", "The full quasi-harmonic approximation, which lets the crystal soften as it swells, tends to overshoot in insulators. Here the full approximation takes each frequency as a straight line in the strain. In our test on seven cubic crystals, a fifth to a third of its rise over the first-order value came from that simplification.", "The listed modes are at the volume of 0 K, and their Grüneisen parameters are for pressure from all sides. A single mode's is less sure than a group's, above all at a low frequency.", "Left out are defects, melting and other changes of phase, and any anharmonicity beyond the modes' shift with strain.", "A mean coefficient is over the directions, and at one temperature unless a range is named. The bulk moduli are Reuss's bound. Those at 0 and 300 K are the static lattice's at those temperatures' volumes, so they have only the softening that comes from swelling. The modes are grouped by frequency, and their Grüneisen parameters are weighted by heat capacity. Those, the thermal pressures and any compliances are at the volume of 0 K with zero-point motion, and the mean coefficient is the thermal pressure over three times the modulus there.", "Wavevectors q are in the reciprocal axes of the conventional cell.", "The remaining notes are on the crystal's structure and ground state.", "A real form can lie above another if it is made at high pressure or temperature. DFT can also misrank two forms, as r²SCAN puts rutile above anatase, and hcp Co above bcc.", "The gap in r²SCAN is typically 20 to 30% too narrow, by our tests."], "caution": "Some of these results are doubtful; see the notes after them.", "values": {"mean_linear_expansion_at_300_K_1e-6_per_K": 13.4, "expansion_by_axis_at_300_K_1e-6_per_K": {"a": 14.5, "b": 14.6, "c": 11.1}, "thermal_pressure_by_axis_at_300_K_MPa_per_K": {"a": 2.4, "b": 2.4, "c": 1.8}, "compliances_at_0_K_per_TPa": {"S11": 14.6, "S22": 14.9, "S33": 15.6, "S12": -6.0, "S13": -3.31, "S23": -3.97}, "mean_linear_expansion_by_temperature_1e-6_per_K": {"100 K": 9.4, "200 K": 12.3, "300 K": 13.4, "400 K": 13.9, "500 K": 14.2, "700 K": 14.5, "1000 K": 14.7, "1300 K": null}, "mean_linear_expansion_from_300_to_1000_K_1e-6_per_K": 14.3, "fully_quasi_harmonic_expansion_at_300_K_1e-6_per_K": 14.4, "mean_gruneisen_parameter_at_300_K": 1.14, "mean_frequency_by_third_of_the_modes_cm-1": {"lowest": 90, "middle": 252, "highest": 648}, "gruneisen_parameter_by_third_of_the_modes": {"lowest": 1.6, "middle": 1.0, "highest": 0.4}, "part_of_mean_expansion_by_third_of_the_modes_1e-6_per_K": {"lowest": 8.1, "middle": 4.3, "highest": 1.0}, "thermal_pressure_at_300_K_MPa_per_K": 2.2, "zero_point_swelling_percent_of_volume": 0.62, "volume_at_300_K_Å3_per_atom": 17.33, "density_at_300_K_g_per_cm3": 4.94, "static_bulk_modulus_GPa": 55, "bulk_modulus_at_0_K_GPa": 54, "bulk_modulus_at_300_K_GPa": 52, "heat_capacity_at_constant_pressure_at_300_K_J_per_K_mol_atoms": 19.8, "specific_heat_at_300_K_J_per_g_K": 0.384, "calculated_wavevectors": [{"at": "q = (0, 1/2, 0)", "percent_of_zone": 50.0, "modes_as_cm-1_and_gruneisen_parameter": [[53, 0.0], [53, 0.0], [67, 2.3], [67, 2.3], [68, 2.0], [68, 2.0], [71, 2.1], [71, 2.1], [79, 1.9], [79, 1.9], [91, 1.8], [91, 1.8], [94, 1.8], [94, 1.8], [108, 2.0], [108, 2.0], [119, 1.5], [119, 1.5], [135, 1.2], [135, 1.2], [166, 1.8], [166, 1.8], [182, 2.19], [182, 2.19], [204, 0.76], [204, 0.76], [208, 0.91], [208, 0.91], [250, 1.22], [250, 1.22], [266, 0.62], [266, 0.62], [287, 0.57], [287, 0.57], [315, 0.52], [315, 0.52], [325, 0.74], [325, 0.74], [336, 0.26], [336, 0.26], [349, 0.5], [349, 0.5], [410, 0.49], [410, 0.49], [480, 0.61], [480, 0.61], [573, 0.5], [573, 0.5], [701, 0.06], [701, 0.06], [729, 0.25], [729, 0.25], [787, 0.28], [787, 0.28], [796, 0.15], [796, 0.15], [808, 0.36], [808, 0.36], [826, 0.42], [826, 0.42]]}, {"at": "q = (1/2, 1/2, 0)", "percent_of_zone": 50.0, "modes_as_cm-1_and_gruneisen_parameter": [[46, 2.5], [46, 2.5], [56, 1.0], [56, 1.0], [78, 2.0], [78, 2.0], [81, 1.3], [81, 1.3], [92, 1.3], [92, 1.3], [94, 0.6], [94, 0.6], [101, 2.2], [101, 2.2], [105, 1.9], [105, 1.9], [131, 1.7], [131, 1.7], [138, 2.1], [138, 2.1], [150, 1.7], [150, 1.7], [151, 2.0], [151, 2.0], [207, 1.12], [207, 1.12], [210, 1.25], [210, 1.25], [256, 0.49], [256, 0.49], [270, 0.75], [270, 0.75], [306, 0.64], [306, 0.64], [306, 0.56], [306, 0.56], [315, 0.3], [315, 0.3], [338, 0.6], [338, 0.6], [386, 0.66], [386, 0.66], [393, 0.69], [393, 0.69], [549, 0.53], [549, 0.53], [550, 0.53], [550, 0.53], [719, 0.18], [719, 0.18], [723, 0.19], [723, 0.19], [786, 0.33], [786, 0.33], [790, 0.28], [790, 0.28], [797, 0.26], [797, 0.26], [797, 0.31], [797, 0.31]]}]}, "measured": ["Measured on BaGeO3 (hexagonal): density 4.73 g/cm³."], "structure": {"cell": {"a": 4.625, "b": 5.735, "c": 12.875}, "sites": [["Ba", "4a", 0.2237, 0.1828, 0.3606], ["Ge", "4a", 0.1742, 0.8074, 0.5762], ["O", "4a", 0.2099, 0.2865, 0.9492], ["O", "4a", 0.2368, 0.1026, 0.5884], ["O", "4a", 0.2443, 0.6156, 0.6757]], "relaxed_in": "r²SCAN", "starting_structure": "a calculated one from the Materials Project"}, "ground_state": {"method": "r²SCAN", "program": "dft", "energy_above_hull_meV_per_atom": 15, "magnetic_order": "none"}, "notes_on_the_results": {"notes": ["As a check, a set that samples the zone more coarsely (one special wavevector, in a supercell of 40 atoms) gives a mean coefficient of 13.6 × 10⁻⁶/K and a mean Grüneisen parameter of 1.16, both at 300 K. Along an axis the two sets' coefficients differ by up to 2.4 × 10⁻⁶/K. Both sets were chosen by the learned potentials PET-OMAD and PET-MAD, which give 15.3 and 15.7 × 10⁻⁶/K for the mean coefficient at 300 K, on structures that the potentials relaxed and DFT didn't.", "By 1300 K its length along an axis has changed by over 1.7%, beyond which this first-order theory isn't trusted. At face value, and if the crystal stays solid, its mean coefficient is 14.7 × 10⁻⁶/K at 1300 K, which isn't counted as a result.", "In the coarser set of wavevectors, the Grüneisen parameters of the groups of modes differ by up to 0.18, and their mean frequencies by up to 5%.", "Modes with a negative Grüneisen parameter cancel under 1% of what the rest adds to the mean coefficient. In the coarser set that share is 0%.", "In DFT the crystal has no imaginary mode at the wavevectors that were calculated for these numbers, near the volume that zero-point motion gives it. It is stable throughout the zone in the learned potentials PET-OMAD, PET-MAD and PET-OMat, on structures that the potentials relaxed and DFT didn't.", "A separate calculation of its harmonic spectrum, by frozen waves, found no imaginary mode at its own wavevectors.", "The remaining notes are on the crystal's structure and ground state.", "The crystal lies 15 meV per atom above another structure of this formula, one from OQMD in space group C2/c."]}, "run_times": {"this_property": ["The learned potential PET-OMAD, relaxation, and quasi-harmonic phonons in supercells (20-atom unit cell): 3.1 min on 4 vCPUs (Intel Xeon).", "The learned potential PET-MAD, relaxation, and quasi-harmonic phonons in supercells (20-atom unit cell): 4.7 min on 4 vCPUs (Intel Xeon).", "The learned potential PET-OMat, relaxation, and quasi-harmonic phonons in supercells (20-atom unit cell): 5.1 min on 4 vCPUs (AMD EPYC).", "r²SCAN single point, 46 runs (20 atoms, 72 k-points): 19 to 31 s each on 4 vCPUs (AMD EPYC), summing to 18 min.", "r²SCAN single point, 90 runs (40 atoms, 16 k-points): 10 to 18 s each on 16 vCPUs (AMD EPYC), summing to 20 min.", "r²SCAN single point, 180 runs (40 atoms): from 59 s (12 k-points) to 4.8 min (18 k-points) on 4 vCPUs (Intel Xeon), summing to 6.1 h.", "Together these used 32 vCPU-hours."]}}